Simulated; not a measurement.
{"formula": "NaAsO3NH3", "space_group": "P6_3", "property": "effective masses", "method": {"name": "r²SCAN without spin–orbit coupling or phonons, as the bare bands' conductivity masses, averaged over each edge's carriers at 300 K", "program": "The DFT code and BoltzTraP2 26.3.1", "known_error": "We have no test on bands as narrow as its holes', whose masses depend strongly on the functional, and whose real carriers often hop as small polarons, while in our tests the electrons' masses of 12 semiconductors were 8% off HSE06's."}, "notes": ["A carrier's mass is the harmonic mean over directions.", "The distance to the next band is the least at one k-point, among the states within 0.1 eV of the edge.", "Coordinates of k are in the reciprocal axes of the conventional cell.", "The remaining notes are on the crystal's structure and ground state.", "The gap in r²SCAN is typically 20 to 30% too narrow, by our tests."], "caution": "Some of these results are doubtful; see the notes after them.", "structure": {"cell": {"a": 5.924, "c": 6.103}, "sites": [["Na", "2a", 0, 0, 0], ["As", "2b", "1/3", "2/3", 0.1853], ["O", "6c", 0.1279, 0.3562, 0.2488], ["N", "2b", "1/3", "2/3", 0.8714], ["H", "6c", 0.1634, 0.6605, 0.8155]], "relaxed_in": "r²SCAN", "starting_structure": "a calculated one from the Open Quantum Materials Database"}, "values": {"electron_mass_mₑ": 0.5, "electron_masses_by_direction_mₑ": {"in the ab plane": 0.49, "along c": 0.51}, "electron_density_of_states_mass_mₑ": 0.49, "effective_density_of_conduction_states_at_300_K_per_cm3": 8.7e+18, "conduction_bottom_at": "Γ", "distance_to_the_next_conduction_band_eV": 1.66, "hole_mass_mₑ": 22, "hole_masses_by_direction_mₑ": {"in the ab plane": 19, "along c": 35}, "hole_density_of_states_mass_mₑ": 29, "effective_density_of_valence_states_at_300_K_per_cm3": 4e+21, "valence_top_at": "near k = (0.29, 0, 0)", "distance_to_the_next_valence_band_eV": 0.0}, "ground_state": {"method": "r²SCAN", "program": "dft", "energy_above_hull_meV_per_atom": 34, "magnetic_order": "none"}, "notes_on_the_results": {"notes": ["A check of the slopes at some points suggests that the interpolation makes the holes about 9% too heavy."]}, "run_times": {"this_property": ["r²SCAN single point with band energies, 3 runs (18 atoms, 4×4×4 k-mesh): from 8 s (bands at 1 k-point) to 18 s (bands at 36 k-points) on 4 vCPUs (Intel Xeon), summing to 42 s.", "r²SCAN single point with band energies, 3 runs (18 atoms, 4×4×4 k-mesh): from 16 s (bands at 129 k-points) to 18 s (bands at 320 k-points) on 16 vCPUs (Intel Xeon), summing to 51 s.", "BoltzTraP2, band interpolation and Boltzmann transport (18 atoms, 9 bands, 161 irreducible k-points): 7 s on 4 vCPUs (AMD EPYC).", "Together these used 17 vCPU-minutes."]}}